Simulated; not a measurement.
{"formula": "Ba2CdBr6", "space_group": "P2_1/c", "property": "phonon spectrum", "method": {"name": "harmonic phonons by finite displacements in r²SCAN+rVV10", "program": "The DFT code for the forces and phonopy 4.13 for the interpolation, with our own scripts for the force constants and sums", "known_error": "In our tests of r²SCAN on insulators without moments, the highest optical frequency at Γ, without any longitudinal shift, was typically 1.3% from the measured one (91 crystals) and the entropy at 298 K 1.2% (62), with nine in ten within about 6 and 4%, but one soft polar mode was 30% too low."}, "notes": ["The force constants are from frozen waves at 8 distinct wavevectors, on a superlattice that is at least 13 Å across.", "The LO–TO splitting is from Born charges and ε∞ found by perturbation theory with r²SCAN.", "The optical frequencies at Γ are without the shift of the longitudinal modes.", "The sums over the modes are given whether or not the crystal survives to each temperature, and leave out anharmonicity and thermal expansion.", "An instability between the calculated wavevectors could be missed, as could a weak one to a uniform strain.", "The Debye temperature is that of a Debye spectrum with the same mean frequency, and can lie far from the usual one, which rests on the sound waves.", "The dispersion's lines are in the reciprocal axes of the conventional cell, and run from Γ up to the wave that doubles the primitive cell. A point with * is interpolated, which is least sure for the lowest branches, and can make a real mode imaginary. At ζ = 0 the longitudinal modes have their shift for that direction.", "Wavevectors q are in the reciprocal axes of the conventional cell.", "The remaining notes are on the crystal's structure and ground state.", "The gap of a halide in r²SCAN+rVV10 is typically 25 to 35% too narrow, by our tests."], "structure": {"cell": {"a": 6.917, "b": 8.416, "c": 12.11, "beta": 123.46}, "sites": [["Ba", "4e", 0.2902, 0.1101, 0.7428], ["Cd", "2a", 0, 0, 0], ["Br", "4e", 0.1616, 0.0218, 0.2604], ["Br", "4e", 0.2097, 0.696, 0.0512], ["Br", "4e", 0.3875, 0.1686, 0.0509]], "relaxed_in": "r²SCAN+rVV10", "starting_structure": "a calculated one from the Alexandria database"}, "values": {"has_imaginary_modes": false, "highest_frequency_cm-1": 184, "optical_frequencies_at_gamma_cm-1": [40, 41, 49, 49, 51, 52, 53, 56, 56, 61, 63, 64, 68, 70, 71, 74, 74, 79, 80, 86, 86, 86, 89, 89, 93, 93, 95, 97, 97, 100, 103, 108, 110, 114, 114, 117, 118, 119, 120, 120, 123, 126, 128, 132, 134, 147, 147, 148, 148, 171, 171], "highest_longitudinal_frequency_at_gamma_cm-1": 184, "frequencies_at_zone_boundary_cm-1": {"q = (1/2, 0, 1/2)": [22, 22, 34, 34, 37, 37, 44, 44, 52, 52, 59, 59, 63, 63, 68, 68, 71, 71, 76, 76, 84, 84, 87, 87, 90, 90, 95, 95, 98, 98, 99, 99, 103, 103, 105, 105, 112, 112, 117, 117, 118, 118, 123, 123, 125, 125, 138, 138, 148, 148, 153, 153, 171, 171], "q = (1/2, 0, 0)": [24, 27, 31, 32, 37, 42, 45, 46, 47, 50, 57, 59, 61, 62, 63, 67, 69, 73, 79, 80, 80, 86, 86, 87, 90, 91, 93, 96, 97, 97, 99, 100, 102, 103, 105, 109, 110, 112, 116, 118, 119, 120, 120, 121, 129, 129, 131, 142, 148, 148, 148, 155, 173, 173], "q = (0, 0, 1/2)": [26, 26, 28, 28, 43, 43, 47, 47, 50, 50, 55, 55, 64, 64, 66, 66, 69, 69, 76, 76, 77, 77, 84, 84, 87, 87, 90, 90, 95, 95, 98, 98, 105, 105, 110, 110, 114, 114, 119, 119, 121, 121, 125, 125, 129, 129, 136, 136, 148, 148, 149, 149, 178, 178], "q = (1/2, 1/2, 0)": [26, 26, 33, 33, 40, 40, 44, 44, 49, 49, 51, 51, 59, 59, 64, 64, 70, 70, 81, 81, 83, 83, 87, 87, 89, 89, 92, 92, 96, 96, 101, 101, 107, 107, 112, 112, 114, 114, 116, 116, 119, 119, 122, 122, 128, 128, 135, 135, 148, 148, 152, 152, 173, 173], "q = (0, 1/2, 1/2)": [26, 26, 34, 34, 38, 38, 50, 50, 52, 52, 57, 57, 62, 62, 66, 66, 69, 69, 74, 74, 79, 79, 80, 80, 92, 92, 93, 93, 95, 95, 97, 97, 103, 103, 109, 109, 112, 112, 112, 112, 119, 119, 128, 128, 134, 134, 139, 139, 148, 148, 149, 149, 177, 177], "q = (1/2, 1/2, 1/2)": [28, 28, 34, 34, 41, 41, 43, 43, 49, 49, 54, 54, 56, 56, 59, 59, 74, 74, 79, 79, 83, 83, 88, 88, 88, 88, 92, 92, 97, 97, 101, 101, 105, 105, 111, 111, 111, 111, 115, 115, 124, 124, 124, 124, 133, 133, 133, 133, 148, 148, 152, 152, 171, 171], "q = (0, 1/2, 0)": [29, 29, 32, 32, 44, 44, 48, 48, 51, 51, 56, 56, 59, 59, 64, 64, 70, 70, 75, 75, 79, 79, 82, 82, 86, 86, 90, 90, 98, 98, 102, 102, 104, 104, 106, 106, 114, 114, 115, 115, 118, 118, 125, 125, 130, 130, 142, 142, 148, 148, 158, 158, 171, 171]}, "dispersion_cm-1": {"(ζ, 0, 0)": {"ζ = 0": [0, 0, 0, 40, 42, 49, 49, 51, 52, 53, 56, 57, 61, 63, 66, 68, 71, 71, 74, 74, 79, 80, 86, 86, 86, 89, 90, 93, 93, 95, 97, 100, 102, 103, 108, 113, 114, 117, 118, 119, 120, 120, 123, 126, 127, 132, 134, 145, 147, 147, 148, 156, 171, 173], "ζ = 1/4*": [18, 23, 34, 35, 37, 37, 45, 50, 51, 51, 57, 58, 59, 61, 65, 69, 71, 74, 76, 77, 81, 82, 83, 86, 86, 90, 93, 93, 94, 97, 98, 101, 105, 106, 107, 109, 111, 117, 117, 118, 120, 120, 121, 124, 125, 129, 133, 144, 147, 148, 152, 153, 172, 173], "ζ = 1/2": [24, 27, 31, 32, 37, 42, 45, 46, 47, 50, 57, 59, 61, 62, 63, 67, 69, 73, 79, 80, 80, 86, 86, 87, 90, 91, 93, 96, 97, 97, 99, 100, 102, 103, 105, 109, 110, 112, 116, 118, 119, 120, 120, 121, 129, 129, 131, 142, 148, 148, 148, 155, 173, 173]}, "(0, ζ, 0)": {"ζ = 0": [0, 0, 0, 40, 41, 49, 49, 52, 52, 53, 56, 56, 61, 63, 64, 69, 70, 71, 74, 75, 79, 80, 86, 86, 86, 89, 89, 93, 93, 95, 97, 97, 100, 104, 108, 110, 114, 114, 117, 119, 120, 120, 123, 126, 128, 132, 134, 144, 147, 148, 148, 167, 171, 171], "ζ = 1/4*": [16, 17, 26, 37, 40, 46, 49, 49, 53, 54, 55, 57, 58, 62, 65, 66, 70, 72, 73, 77, 77, 79, 79, 87, 87, 88, 92, 93, 94, 96, 99, 101, 101, 103, 106, 109, 112, 113, 118, 118, 119, 119, 124, 124, 129, 132, 138, 144, 146, 148, 152, 165, 171, 171], "ζ = 1/2": [29, 29, 32, 32, 44, 44, 48, 48, 51, 51, 56, 56, 59, 59, 64, 64, 70, 70, 75, 75, 79, 79, 82, 82, 86, 86, 90, 90, 98, 98, 102, 102, 104, 104, 106, 106, 114, 114, 115, 115, 118, 118, 125, 125, 130, 130, 142, 142, 148, 148, 158, 158, 171, 171]}, "(0, 0, ζ)": {"ζ = 0": [0, 0, 0, 40, 41, 49, 49, 51, 52, 53, 56, 56, 61, 63, 66, 68, 70, 71, 74, 74, 79, 80, 86, 86, 86, 89, 89, 93, 93, 95, 97, 98, 100, 103, 108, 114, 114, 117, 118, 118, 120, 120, 123, 126, 128, 132, 134, 139, 147, 147, 148, 152, 171, 184], "ζ = 1/4*": [14, 15, 24, 36, 38, 47, 48, 49, 53, 53, 55, 57, 60, 63, 67, 67, 71, 72, 73, 76, 77, 80, 83, 86, 87, 87, 90, 91, 95, 96, 97, 98, 100, 104, 108, 113, 115, 117, 118, 118, 121, 121, 123, 125, 128, 131, 134, 138, 147, 148, 148, 151, 173, 182], "ζ = 1/2": [26, 26, 28, 28, 43, 43, 47, 47, 50, 50, 55, 55, 64, 64, 66, 66, 69, 69, 76, 76, 77, 77, 84, 84, 87, 87, 90, 90, 95, 95, 98, 98, 105, 105, 110, 110, 114, 114, 119, 119, 121, 121, 125, 125, 129, 129, 136, 136, 148, 148, 149, 149, 178, 178]}}, "density_of_states": {"bin_width_cm-1": 10, "percent_of_modes": [0, 1, 3, 5, 6, 9, 6, 7, 10, 10, 9, 10, 7, 4, 6, 3, 0, 4, 0]}, "mean_frequency_cm-1": 92, "mean_frequency_by_element_cm-1": {"Ba": 79, "Cd": 97, "Br": 96}, "debye_temperature_of_the_mean_frequency_K": 177, "widest_gap_cm-1": 0, "zero_point_energy_meV_per_atom": 17.2, "vibrational_free_energy_meV_per_atom": {"50 K": 15, "100 K": 7, "200 K": -25, "298 K": -70, "600 K": -250, "1000 K": -549}, "vibrational_entropy_J_per_K_mol_atoms": {"50 K": 9.8, "100 K": 22.5, "200 K": 38.3, "298 K": 48.0, "600 K": 65.2, "1000 K": 77.9}, "isochoric_heat_capacity_J_per_K_mol_atoms": {"50 K": 14.5, "100 K": 21.2, "200 K": 23.9, "298 K": 24.5, "600 K": 24.8, "1000 K": 24.9}, "isochoric_specific_heat_at_298_K_J_per_g_K": 0.254, "mean_on_site_force_constant_N_per_m": {"Ba": 60, "Cd": 80, "Br": 49}, "rms_displacement_along_one_axis_at_298_K_Å": {"Ba": 0.14, "Cd": 0.145, "Br": 0.148}, "rms_displacement_along_one_axis_at_0_K_Å": {"Ba": 0.045, "Cd": 0.047, "Br": 0.052}, "rms_displacement_by_axis_at_298_K_Å": {"Ba": {"a": 0.159, "b": 0.129, "c": 0.144}, "Cd": {"a": 0.156, "b": 0.144, "c": 0.147}, "Br": {"a": 0.16, "b": 0.148, "c": 0.144}}}, "ground_state": {"method": "r²SCAN+rVV10", "program": "dft", "energy_above_hull_meV_per_atom": 10, "magnetic_order": "none"}, "notes_on_the_results": {"notes": ["The zone's boundary is listed only where a wave doubles the cell. The softest mode there has 58% of its kinetic energy on Br, 31% on Ba and 11% on Cd. Br moves furthest.", "The spectrum has no gap wider than 6 cm⁻¹."]}, "run_times": {"this_property": ["r²SCAN+rVV10 single point (18 atoms, 32 k-points): 29 s on 4 vCPUs (Intel Xeon).", "r²SCAN+rVV10 single point, 131 runs: from 11 s (18 atoms, 32 k-points) to 58 s (36 atoms, 16 k-points) on 16 vCPUs, summing to 68 min.", "r²SCAN DFPT permittivity and Born charges with their ground state (18 atoms, 24 k-points, further k-points of its own for the field's response): 39 s on 16 vCPUs (Intel Xeon).", "phonopy, phonon spectrum and thermal properties from given force constants (18 atoms): 6 s on 4 vCPUs (Intel Xeon).", "phonopy, phonon density of states from given force constants (18 atoms): 2 s on 4 vCPUs (Intel Xeon).", "phonopy, phonon dispersion from given force constants (18 atoms): 1 s on 4 vCPUs (Intel Xeon).", "Together these used 18 vCPU-hours."]}}